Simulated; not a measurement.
{"material": "amorphous Si₀.₉B₀.₁O₁.₁₉N₀.₅₁ on 4H-SiC", "family": "amorphous insulators on GaN and silicon carbide", "design": {"channel": "4H-SiC", "host": "Si", "guest": "B", "share": 0.1, "nitrogen": 0.3}, "what": "one periodic stack of amorphous Si₀.₉B₀.₁O₁.₁₉N₀.₅₁ and 4H-SiC(0001), with two interfaces", "formula": "B4C120H24N24O56Si157", "method": "Quenched from the melt with the learned potential PET-MAD, and partly relaxed in r²SCAN with the channel's inner planes held. The barriers use this stack's line-up, HSE06 edges for the channel, and dielectric-dependent PBE0 edges for the vibrating glass. The channel is two mirrored halves, whose backs are capped with hydrogen and face each other across a gap.", "check_against_measurements": {"summary": "Barriers for holes were compared with 18 photoemission values from three groups, mostly of simple oxides on GaN. A change of insulator within one group's values was 0.63 eV off, against 1.03 eV for predicting no change, but among the metal oxides alone it was hardly better than predicting no change. Barriers for electrons failed the same check (1.6 eV off, no better than no change), and oxynitrides, the interface's own dipole and the other properties are unchecked.", "properties": {"barrier for holes": {"bar": "missed, with an error in a change of 0.63 eV, where 0.5 was allowed and predicting no change gives 1.03", "least_change_taken_as_resolved": "0.65 eV"}}, "failed": {"barrier for electrons": "an error in a change of 1.63 eV, against a bar of 0.50 and 1.60 for predicting no change"}}, "known_limit": "Against 12 measured cases on GaN and SiC, ten of this method's conduction edges were within about 0.8 eV, as often high as low. MgO's was about 3 eV too low, and that of an oxide of Al and Ti 1.5 eV too high. So a change in the barrier for electrons between insulators was no better than predicting none.", "caveats": ["By our own rule, a cell is partly crystallised if its cations' strongest Bragg peak is over half a perfect crystal's. Glassy ones have 0.15 to 0.4 of it, and some lie between.", "The hybrid's gaps of these glasses can miss those of real films by about 2 eV either way. Silica's is 9.9 eV against a measured 8.9 (Afanas'ev and Stesmans, 2000), and MgO's barriers on GaN are 2.3 eV for holes and 0.1 for electrons, against a measured 1.2 and 2.8 (Supardan and colleagues, 2019)."], "against_photoemission": "This very pair wasn't compared. In the check's SiO₂ on 4H-SiC, the insulator's conduction edge over the channel's valence edge is 0.13 eV above one group's measured value, and the barrier for holes is 0.88 eV above one group's measured value. Nitrogen moves the valence edge, and this design may miss by another amount.", "quench_ps": 13.8, "partly_crystallised": false, "strongest_bragg_peak_of_the_cations": 0.243, "barriers_ev": {"electrons": 2.405, "holes": 1.672}, "r2scan_gap_at_one_k_point_ev": 0.456, "largest_force_left_ev_angstrom": 0.063, "structure_from_learned_potential": {"lattice_angstrom": [[9.228, 5.328, 0.0], [-9.228, 5.328, 0.0], [0.0, 0.0, 44.53]], "sites_fractional": [["Si", 0.9989, 0.5012, 0.6148], ["Si", 0.1694, 0.8377, 0.613], ["Si", 0.0049, 0.0073, 0.6168], ["Si", 0.1653, 0.3359, 0.6133], ["Si", 0.3327, 0.6732, 0.6138], ["Si", 0.3329, 0.1737, 0.6147], ["Si", 0.4994, 0.5076, 0.6144], ["Si", 0.667, 0.836, 0.6148], ["Si", 0.5019, 0.0041, 0.6128], ["Si", 0.665, 0.3398, 0.6159], ["Si", 0.84, 0.6664, 0.6176], ["Si", 0.8389, 0.1764, 0.6154], ["C", 0.1653, 0.6688, 0.6002], ["C", 0.3349, 0.0075, 0.6003], ["C", 0.1665, 0.1703, 0.6005], ["C", 0.3311, 0.5037, 0.6009], ["C", 0.5022, 0.8367, 0.5994], ["C", 0.499, 0.3388, 0.6016], ["C", 0.6728, 0.67, 0.6022], ["C", 0.8358, 0.0046, 0.6032], ["C", 0.6694, 0.1732, 0.6022], ["C", 0.8332, 0.5018, 0.6012], ["C", 0.0004, 0.8377, 0.6029], ["C", 0.0028, 0.3384, 0.6], ["Si", 0.1663, 0.6666, 0.5583], ["Si", 0.3335, 0.0015, 0.5582], ["Si", 0.1663, 0.1669, 0.5583], ["Si", 0.3326, 0.5005, 0.5584], ["Si", 0.5004, 0.8337, 0.558], ["Si", 0.4999, 0.3343, 0.5588], ["Si", 0.6684, 0.667, 0.5592], ["Si", 0.8338, 0.0007, 0.5594], ["Si", 0.6675, 0.1682, 0.559], ["Si", 0.833, 0.5004, 0.5589], ["Si", 0.9992, 0.8338, 0.5593], ["Si", 0.0006, 0.3344, 0.5581], ["C", 0.1667, 0.5, 0.5449], ["C", 0.3333, 0.8333, 0.5449], ["C", 0.1667, 1.0, 0.5449], ["C", 0.3333, 0.3333, 0.5449], ["C", 0.5, 0.6667, 0.5449], ["C", 0.5, 0.1667, 0.5449], ["C", 0.6667, 0.5, 0.5449], ["C", 0.8333, 0.8333, 0.5449], ["C", 0.6667, 1.0, 0.5449], ["C", 0.8333, 0.3333, 0.5449], ["C", 0.0, 0.6667, 0.5449], ["C", 0.0, 0.1667, 0.5449], ["Si", 0.1667, 0.5, 0.5023], ["Si", 0.3333, 0.8333, 0.5023], ["Si", 0.1667, 1.0, 0.5023], ["Si", 0.3333, 0.3333, 0.5023], ["Si", 0.5, 0.6667, 0.5023], ["Si", 0.5, 0.1667, 0.5023], ["Si", 0.6667, 0.5, 0.5023], ["Si", 0.8333, 0.8333, 0.5023], ["Si", 0.6667, 1.0, 0.5023], ["Si", 0.8333, 0.3333, 0.5023], ["Si", 0.0, 0.6667, 0.5023], ["Si", 0.0, 0.1667, 0.5023], ["C", 0.1667, 0.6667, 0.4882], ["C", 0.3333, 0.0, 0.4882], ["C", 0.1667, 0.1667, 0.4882], ["C", 0.3333, 0.5, 0.4882], ["C", 0.5, 0.8333, 0.4882], ["C", 0.5, 0.3333, 0.4882], ["C", 0.6667, 0.6667, 0.4882], ["C", 0.8333, 0.0, 0.4882], ["C", 0.6667, 0.1667, 0.4882], ["C", 0.8333, 0.5, 0.4882], ["C", 0.0, 0.8333, 0.4882], ["C", 0.0, 0.3333, 0.4882], ["Si", 0.1667, 0.6667, 0.4458], ["Si", 0.3333, 0.0, 0.4458], ["Si", 0.1667, 0.1667, 0.4458], ["Si", 0.3333, 0.5, 0.4458], ["Si", 0.5, 0.8333, 0.4458], ["Si", 0.5, 0.3333, 0.4458], ["Si", 0.6667, 0.6667, 0.4458], ["Si", 0.8333, 0.0, 0.4458], ["Si", 0.6667, 0.1667, 0.4458], ["Si", 0.8333, 0.5, 0.4458], ["Si", 0.0, 0.8333, 0.4458], ["Si", 0.0, 0.3333, 0.4458], ["C", 1.0, 0.5, 0.4318], ["C", 0.1667, 0.8333, 0.4318], ["C", 0.0, 0.0, 0.4318], ["C", 0.1667, 0.3333, 0.4318], ["C", 0.3333, 0.6667, 0.4318], ["C", 0.3333, 0.1667, 0.4318], ["C", 0.5, 0.5, 0.4318], ["C", 0.6667, 0.8333, 0.4318], ["C", 0.5, 1.0, 0.4318], ["C", 0.6667, 0.3333, 0.4318], ["C", 0.8333, 0.6667, 0.4318], ["C", 0.8333, 0.1667, 0.4318], ["Si", 1.0, 0.5, 0.3892], ["Si", 0.1667, 0.8333, 0.3892], ["Si", 0.0, 0.0, 0.3892], ["Si", 0.1667, 0.3333, 0.3892], ["Si", 0.3333, 0.6667, 0.3892], ["Si", 0.3333, 0.1667, 0.3892], ["Si", 0.5, 0.5, 0.3892], ["Si", 0.6667, 0.8333, 0.3892], ["Si", 0.5, 1.0, 0.3892], ["Si", 0.6667, 0.3333, 0.3892], ["Si", 0.8333, 0.6667, 0.3892], ["Si", 0.8333, 0.1667, 0.3892], ["C", 0.1667, 0.6667, 0.3751], ["C", 0.3333, 0.0, 0.3751], ["C", 0.1667, 0.1667, 0.3751], ["C", 0.3333, 0.5, 0.3751], ["C", 0.5, 0.8333, 0.3751], ["C", 0.5, 0.3333, 0.3751], ["C", 0.6667, 0.6667, 0.3751], ["C", 0.8333, 0.0, 0.3751], ["C", 0.6667, 0.1667, 0.3751], ["C", 0.8333, 0.5, 0.3751], ["C", 0.0, 0.8333, 0.3751], ["C", 0.0, 0.3333, 0.3751], ["H", 0.1667, 0.6667, 0.351], ["H", 0.3333, 0.0, 0.351], ["H", 0.1667, 0.1667, 0.351], ["H", 0.3333, 0.5, 0.351], ["H", 0.5, 0.8333, 0.351], ["H", 0.5, 0.3333, 0.351], ["H", 0.6667, 0.6667, 0.351], ["H", 0.8333, 0.0, 0.351], ["H", 0.6667, 0.1667, 0.351], ["H", 0.8333, 0.5, 0.351], ["H", 0.0, 0.8333, 0.351], ["H", 0.0, 0.3333, 0.351], ["Si", 0.0038, 0.5027, 0.0016], ["Si", 0.1702, 0.8369, 0.9973], ["Si", 0.0093, 0.0001, 0.998], ["Si", 0.1687, 0.3325, 0.0003], ["Si", 0.3279, 0.6634, 0.0014], ["Si", 0.3459, 0.1719, 0.9989], ["Si", 0.4943, 0.5033, 0.0009], ["Si", 0.6687, 0.8342, 0.9976], ["Si", 0.5059, 0.0036, 0.9994], ["Si", 0.675, 0.3377, 0.0006], ["Si", 0.8327, 0.6629, 0.9996], ["Si", 0.8438, 0.1672, 0.9982], ["C", 0.1682, 0.6724, 0.0147], ["C", 0.3369, 0.0014, 0.0131], ["C", 0.1742, 0.1673, 0.0135], ["C", 0.3301, 0.4994, 0.016], ["C", 0.5017, 0.8335, 0.0126], ["C", 0.506, 0.3395, 0.0137], ["C", 0.6676, 0.6682, 0.0129], ["C", 0.838, 0.9982, 0.0125], ["C", 0.6739, 0.1681, 0.0135], ["C", 0.8365, 0.5012, 0.0154], ["C", 0.0019, 0.832, 0.0124], ["C", 0.0032, 0.3343, 0.0143], ["Si", 0.167, 0.6683, 0.0567], ["Si", 0.3333, 0.9998, 0.0559], ["Si", 0.1683, 0.1666, 0.0561], ["Si", 0.3321, 0.4994, 0.0573], ["Si", 0.5007, 0.8338, 0.0559], ["Si", 0.5007, 0.3344, 0.0564], ["Si", 0.6671, 0.6674, 0.056], ["Si", 0.8341, 0.9994, 0.0556], ["Si", 0.6685, 0.1669, 0.0561], ["Si", 0.8335, 0.5, 0.0571], ["Si", 0.0006, 0.8334, 0.0557], ["Si", 0.0002, 0.3331, 0.0565], ["C", 0.1667, 0.5, 0.0706], ["C", 0.3333, 0.8333, 0.0706], ["C", 0.1667, 1.0, 0.0706], ["C", 0.3333, 0.3333, 0.0706], ["C", 0.5, 0.6667, 0.0706], ["C", 0.5, 0.1667, 0.0706], ["C", 0.6667, 0.5, 0.0706], ["C", 0.8333, 0.8333, 0.0706], ["C", 0.6667, 1.0, 0.0706], ["C", 0.8333, 0.3333, 0.0706], ["C", 0.0, 0.6667, 0.0706], ["C", 0.0, 0.1667, 0.0706], ["Si", 0.1667, 0.5, 0.1131], ["Si", 0.3333, 0.8333, 0.1131], ["Si", 0.1667, 1.0, 0.1131], ["Si", 0.3333, 0.3333, 0.1131], ["Si", 0.5, 0.6667, 0.1131], ["Si", 0.5, 0.1667, 0.1131], ["Si", 0.6667, 0.5, 0.1131], ["Si", 0.8333, 0.8333, 0.1131], ["Si", 0.6667, 1.0, 0.1131], ["Si", 0.8333, 0.3333, 0.1131], ["Si", 0.0, 0.6667, 0.1131], ["Si", 0.0, 0.1667, 0.1131], ["C", 0.1667, 0.6667, 0.1273], ["C", 0.3333, 0.0, 0.1273], ["C", 0.1667, 0.1667, 0.1273], ["C", 0.3333, 0.5, 0.1273], ["C", 0.5, 0.8333, 0.1273], ["C", 0.5, 0.3333, 0.1273], ["C", 0.6667, 0.6667, 0.1273], ["C", 0.8333, 0.0, 0.1273], ["C", 0.6667, 0.1667, 0.1273], ["C", 0.8333, 0.5, 0.1273], ["C", 0.0, 0.8333, 0.1273], ["C", 0.0, 0.3333, 0.1273], ["Si", 0.1667, 0.6667, 0.1696], ["Si", 0.3333, 0.0, 0.1696], ["Si", 0.1667, 0.1667, 0.1696], ["Si", 0.3333, 0.5, 0.1696], ["Si", 0.5, 0.8333, 0.1696], ["Si", 0.5, 0.3333, 0.1696], ["Si", 0.6667, 0.6667, 0.1696], ["Si", 0.8333, 0.0, 0.1696], ["Si", 0.6667, 0.1667, 0.1696], ["Si", 0.8333, 0.5, 0.1696], ["Si", 0.0, 0.8333, 0.1696], ["Si", 0.0, 0.3333, 0.1696], ["C", 1.0, 0.5, 0.1836], ["C", 0.1667, 0.8333, 0.1836], ["C", 0.0, 0.0, 0.1836], ["C", 0.1667, 0.3333, 0.1836], ["C", 0.3333, 0.6667, 0.1836], ["C", 0.3333, 0.1667, 0.1836], ["C", 0.5, 0.5, 0.1836], ["C", 0.6667, 0.8333, 0.1836], ["C", 0.5, 1.0, 0.1836], ["C", 0.6667, 0.3333, 0.1836], ["C", 0.8333, 0.6667, 0.1836], ["C", 0.8333, 0.1667, 0.1836], ["Si", 1.0, 0.5, 0.2262], ["Si", 0.1667, 0.8333, 0.2262], ["Si", 0.0, 0.0, 0.2262], ["Si", 0.1667, 0.3333, 0.2262], ["Si", 0.3333, 0.6667, 0.2262], ["Si", 0.3333, 0.1667, 0.2262], ["Si", 0.5, 0.5, 0.2262], ["Si", 0.6667, 0.8333, 0.2262], ["Si", 0.5, 1.0, 0.2262], ["Si", 0.6667, 0.3333, 0.2262], ["Si", 0.8333, 0.6667, 0.2262], ["Si", 0.8333, 0.1667, 0.2262], ["C", 0.1667, 0.6667, 0.2403], ["C", 0.3333, 0.0, 0.2403], ["C", 0.1667, 0.1667, 0.2403], ["C", 0.3333, 0.5, 0.2403], ["C", 0.5, 0.8333, 0.2403], ["C", 0.5, 0.3333, 0.2403], ["C", 0.6667, 0.6667, 0.2403], ["C", 0.8333, 0.0, 0.2403], ["C", 0.6667, 0.1667, 0.2403], ["C", 0.8333, 0.5, 0.2403], ["C", 0.0, 0.8333, 0.2403], ["C", 0.0, 0.3333, 0.2403], ["H", 0.1667, 0.6667, 0.2644], ["H", 0.3333, 0.0, 0.2644], ["H", 0.1667, 0.1667, 0.2644], ["H", 0.3333, 0.5, 0.2644], ["H", 0.5, 0.8333, 0.2644], ["H", 0.5, 0.3333, 0.2644], ["H", 0.6667, 0.6667, 0.2644], ["H", 0.8333, 0.0, 0.2644], ["H", 0.6667, 0.1667, 0.2644], ["H", 0.8333, 0.5, 0.2644], ["H", 0.0, 0.8333, 0.2644], ["H", 0.0, 0.3333, 0.2644], ["O", 0.1417, 0.6216, 0.9106], ["N", 0.9895, 0.4854, 0.6531], ["Si", 0.5932, 0.4732, 0.8185], ["O", 0.9786, 0.0727, 0.812], ["N", 0.063, 0.6753, 0.7029], ["Si", 0.541, 0.959, 0.7755], ["Si", 0.5163, 0.2194, 0.7753], ["O", 0.5919, 0.8836, 0.9044], ["N", 0.1857, 0.1986, 0.7074], ["O", 0.6628, 0.2961, 0.7533], ["Si", 0.1143, 0.9432, 0.9354], ["N", 0.9763, 0.4231, 0.7478], ["O", 0.8543, 0.6795, 0.8669], ["O", 0.7374, 0.4716, 0.8298], ["Si", 0.0339, 0.1778, 0.7259], ["Si", 0.5776, 0.0611, 0.833], ["B", 0.0928, 0.065, 0.8261], ["Si", 0.6351, 0.3606, 0.6884], ["O", 0.8769, 0.162, 0.962], ["O", 0.036, 0.0356, 0.654], ["N", 0.3506, 0.6988, 0.6527], ["O", 0.4486, 0.6326, 0.9236], ["N", 0.9089, 0.8437, 0.772], ["O", 0.2338, 0.0746, 0.913], ["O", 0.6691, 0.0421, 0.7001], ["N", 0.1288, 0.1169, 0.8564], ["Si", 0.6132, 0.7705, 0.9264], ["N", 0.1267, 0.2776, 0.7565], ["Si", 0.8066, 0.5119, 0.8635], ["N", 0.2357, 0.6941, 0.7412], ["O", 0.1295, 0.76, 0.7908], ["N", 0.6879, 0.7023, 0.7407], ["Si", 0.7853, 0.8833, 0.7526], ["O", 0.8393, 0.5669, 0.76], ["Si", 0.5183, 0.0434, 0.7091], ["O", 0.8687, 0.2068, 0.651], ["O", 0.8851, 0.5226, 0.914], ["O", 0.4825, 0.9893, 0.6491], ["O", 0.6449, 0.8169, 0.6515], ["O", 0.7176, 0.719, 0.9124], ["O", 0.4956, 0.6661, 0.7003], ["Si", 0.3368, 0.8491, 0.6636], ["O", 0.2006, 0.4536, 0.8505], ["Si", 0.03, 0.3956, 0.8472], ["Si", 0.0253, 0.1714, 0.9462], ["Si", 0.1019, 0.5516, 0.7223], ["N", 0.5328, 0.0916, 0.7966], ["O", 0.4462, 0.6553, 0.8683], ["N", 0.8459, 0.9308, 0.8718], ["O", 0.3754, 0.2003, 0.7531], ["Si", 0.0071, 0.3468, 0.6707], ["N", 0.9692, 0.3237, 0.8097], ["O", 0.4591, 0.5167, 0.9654], ["Si", 0.8576, 0.8011, 0.8899], ["Si", 0.5356, 0.1819, 0.9488], ["O", 0.1288, 0.4579, 0.6968], ["O", 0.1977, 0.5405, 0.7891], ["O", 0.9358, 0.2146, 0.858], ["Si", 0.263, 0.1806, 0.8836], ["O", 0.999, 0.836, 0.9107], ["O", 0.6508, 0.3544, 0.652], ["O", 0.4104, 0.8061, 0.7871], ["O", 0.933, 0.2189, 0.701], ["Si", 0.5452, 0.5736, 0.7213], ["Si", 0.4942, 0.6791, 0.6649], ["B", 0.0069, 0.5465, 0.8979], ["Si", 0.2415, 0.7039, 0.7794], ["O", 0.6608, 0.6148, 0.7969], ["N", 0.2995, 0.6367, 0.9631], ["N", 0.6878, 0.3404, 0.961], ["O", 0.6458, 0.199, 0.8554], ["O", 0.1896, 0.8351, 0.6492], ["N", 0.8708, 0.0169, 0.726], ["Si", 0.5067, 0.8235, 0.8734], ["Si", 0.5605, 0.238, 0.8807], ["O", 0.5442, 0.1669, 0.9132], ["N", 0.8077, 0.4406, 0.7022], ["N", 0.0412, 0.1879, 0.9099], ["N", 0.3492, 0.9087, 0.6986], ["O", 0.8221, 0.6331, 0.963], ["O", 0.1553, 0.0092, 0.8059], ["Si", 0.774, 0.6663, 0.7697], ["O", 0.4845, 0.5333, 0.6501], ["O", 0.5108, 0.3325, 0.7977], ["O", 0.6609, 0.4112, 0.8834], ["N", 0.002, 0.5211, 0.9633], ["Si", 0.8891, 0.1481, 0.823], ["N", 0.9645, 0.4916, 0.8665], ["Si", 0.0652, 0.3864, 0.7771], ["O", 0.5345, 0.1947, 0.6986], ["Si", 0.1773, 0.1772, 0.6693], ["O", 0.1454, 0.3138, 0.653], ["O", 0.3181, 0.1913, 0.6518], ["O", 0.6583, 0.8304, 0.9606], ["Si", 0.2914, 0.2856, 0.742], ["O", 0.1638, 0.9145, 0.7451], ["Si", 0.3592, 0.4817, 0.8628], ["Si", 0.2033, 0.8169, 0.7227], ["O", 0.158, 0.3153, 0.9637], ["O", 0.4024, 0.1839, 0.867], ["O", 0.4659, 0.4708, 0.838], ["Si", 0.8411, 0.499, 0.9496], ["O", 0.5736, 0.4639, 0.7], ["N", 0.4637, 0.9077, 0.8495], ["O", 0.3909, 0.182, 0.9627], ["O", 0.8659, 0.654, 0.6545], ["B", 0.8042, 0.0798, 0.7078], ["Si", 0.932, 0.5767, 0.6775], ["Si", 0.9779, 0.0961, 0.8791], ["O", 0.5228, 0.0333, 0.9628], ["B", 0.3922, 0.5836, 0.951], ["O", 0.3277, 0.3591, 0.8877], ["Si", 0.0883, 0.8848, 0.7796], ["Si", 0.8179, 0.4263, 0.742], ["N", 0.1687, 0.8293, 0.9567], ["Si", 0.1604, 0.6601, 0.9475], ["O", 0.6783, 0.9347, 0.7678], ["O", 0.7192, 0.0474, 0.8212], ["O", 0.5022, 0.0129, 0.7444], ["O", 0.4043, 0.4579, 0.7404], ["N", 0.0367, 0.0171, 0.9593]]}, "structure_after_r2scan": {"lattice_angstrom": [[9.228, 5.328, 0.0], [-9.228, 5.328, 0.0], [0.0, 0.0, 44.53]], "sites_fractional": [["Si", 0.9957, 0.4967, 0.6154], ["Si", 0.167, 0.8341, 0.6135], ["Si", 0.0024, 0.0033, 0.617], ["Si", 0.163, 0.3319, 0.6136], ["Si", 0.3304, 0.6695, 0.6141], ["Si", 0.3309, 0.1704, 0.615], ["Si", 0.4972, 0.5038, 0.6148], ["Si", 0.6639, 0.8319, 0.6156], ["Si", 0.499, 0.0004, 0.6135], ["Si", 0.662, 0.3358, 0.6163], ["Si", 0.8374, 0.6624, 0.6181], ["Si", 0.8356, 0.1716, 0.6157], ["C", 0.1626, 0.6652, 0.6006], ["C", 0.3327, 0.0044, 0.6006], ["C", 0.1646, 0.1671, 0.6006], ["C", 0.329, 0.5002, 0.6011], ["C", 0.5002, 0.834, 0.5998], ["C", 0.4971, 0.3358, 0.6017], ["C", 0.6706, 0.667, 0.6025], ["C", 0.8329, 0.0006, 0.6035], ["C", 0.6666, 0.1696, 0.6025], ["C", 0.8306, 0.4983, 0.6015], ["C", 0.9983, 0.8342, 0.6031], ["C", 0.0003, 0.3345, 0.6003], ["Si", 0.1658, 0.6658, 0.5585], ["Si", 0.3332, 0.0012, 0.5585], ["Si", 0.1661, 0.1665, 0.5585], ["Si", 0.332, 0.4998, 0.5585], ["Si", 0.5002, 0.8333, 0.5583], ["Si", 0.4996, 0.3338, 0.559], ["Si", 0.6682, 0.6665, 0.5595], ["Si", 0.8332, 0.9998, 0.5596], ["Si", 0.667, 0.1675, 0.5592], ["Si", 0.8326, 0.4998, 0.5591], ["Si", 0.9989, 0.8332, 0.5595], ["Si", 0.0004, 0.334, 0.5584], ["C", 0.1667, 0.5, 0.5449], ["C", 0.3333, 0.8333, 0.5449], ["C", 0.1667, 1.0, 0.5449], ["C", 0.3333, 0.3333, 0.5449], ["C", 0.5, 0.6667, 0.5449], ["C", 0.5, 0.1667, 0.5449], ["C", 0.6667, 0.5, 0.5449], ["C", 0.8333, 0.8333, 0.5449], ["C", 0.6667, 1.0, 0.5449], ["C", 0.8333, 0.3333, 0.5449], ["C", 0.0, 0.6667, 0.5449], ["C", 0.0, 0.1667, 0.5449], ["Si", 0.1667, 0.5, 0.5023], ["Si", 0.3333, 0.8333, 0.5023], ["Si", 0.1667, 1.0, 0.5023], ["Si", 0.3333, 0.3333, 0.5023], ["Si", 0.5, 0.6667, 0.5023], ["Si", 0.5, 0.1667, 0.5023], ["Si", 0.6667, 0.5, 0.5023], ["Si", 0.8333, 0.8333, 0.5023], ["Si", 0.6667, 1.0, 0.5023], ["Si", 0.8333, 0.3333, 0.5023], ["Si", 0.0, 0.6667, 0.5023], ["Si", 0.0, 0.1667, 0.5023], ["C", 0.1667, 0.6667, 0.4882], ["C", 0.3333, 0.0, 0.4882], ["C", 0.1667, 0.1667, 0.4882], ["C", 0.3333, 0.5, 0.4882], ["C", 0.5, 0.8333, 0.4882], ["C", 0.5, 0.3333, 0.4882], ["C", 0.6667, 0.6667, 0.4882], ["C", 0.8333, 0.0, 0.4882], ["C", 0.6667, 0.1667, 0.4882], ["C", 0.8333, 0.5, 0.4882], ["C", 0.0, 0.8333, 0.4882], ["C", 0.0, 0.3333, 0.4882], ["Si", 0.1667, 0.6667, 0.4458], ["Si", 0.3333, 0.0, 0.4458], ["Si", 0.1667, 0.1667, 0.4458], ["Si", 0.3333, 0.5, 0.4458], ["Si", 0.5, 0.8333, 0.4458], ["Si", 0.5, 0.3333, 0.4458], ["Si", 0.6667, 0.6667, 0.4458], ["Si", 0.8333, 0.0, 0.4458], ["Si", 0.6667, 0.1667, 0.4458], ["Si", 0.8333, 0.5, 0.4458], ["Si", 0.0, 0.8333, 0.4458], ["Si", 0.0, 0.3333, 0.4458], ["C", 1.0, 0.5, 0.4318], ["C", 0.1667, 0.8333, 0.4318], ["C", 0.0, 0.0, 0.4318], ["C", 0.1667, 0.3333, 0.4318], ["C", 0.3333, 0.6667, 0.4318], ["C", 0.3333, 0.1667, 0.4318], ["C", 0.5, 0.5, 0.4318], ["C", 0.6667, 0.8333, 0.4318], ["C", 0.5, 1.0, 0.4318], ["C", 0.6667, 0.3333, 0.4318], ["C", 0.8333, 0.6667, 0.4318], ["C", 0.8333, 0.1667, 0.4318], ["Si", 1.0, 0.5, 0.3892], ["Si", 0.1667, 0.8333, 0.3892], ["Si", 0.0, 0.0, 0.3892], ["Si", 0.1667, 0.3333, 0.3892], ["Si", 0.3333, 0.6667, 0.3892], ["Si", 0.3333, 0.1667, 0.3892], ["Si", 0.5, 0.5, 0.3892], ["Si", 0.6667, 0.8333, 0.3892], ["Si", 0.5, 1.0, 0.3892], ["Si", 0.6667, 0.3333, 0.3892], ["Si", 0.8333, 0.6667, 0.3892], ["Si", 0.8333, 0.1667, 0.3892], ["C", 0.1667, 0.6667, 0.3751], ["C", 0.3333, 0.0, 0.3751], ["C", 0.1667, 0.1667, 0.3751], ["C", 0.3333, 0.5, 0.3751], ["C", 0.5, 0.8333, 0.3751], ["C", 0.5, 0.3333, 0.3751], ["C", 0.6667, 0.6667, 0.3751], ["C", 0.8333, 0.0, 0.3751], ["C", 0.6667, 0.1667, 0.3751], ["C", 0.8333, 0.5, 0.3751], ["C", 0.0, 0.8333, 0.3751], ["C", 0.0, 0.3333, 0.3751], ["H", 0.1667, 0.6667, 0.351], ["H", 0.3333, 0.0, 0.351], ["H", 0.1667, 0.1667, 0.351], ["H", 0.3333, 0.5, 0.351], ["H", 0.5, 0.8333, 0.351], ["H", 0.5, 0.3333, 0.351], ["H", 0.6667, 0.6667, 0.351], ["H", 0.8333, 0.0, 0.351], ["H", 0.6667, 0.1667, 0.351], ["H", 0.8333, 0.5, 0.351], ["H", 0.0, 0.8333, 0.351], ["H", 0.0, 0.3333, 0.351], ["Si", 0.0012, 0.4993, 0.002], ["Si", 0.1677, 0.8335, 0.9978], ["Si", 0.0063, 0.9967, 0.9985], ["Si", 0.166, 0.3289, 0.0006], ["Si", 0.3256, 0.6603, 0.0018], ["Si", 0.3432, 0.169, 0.9994], ["Si", 0.4921, 0.5002, 0.0014], ["Si", 0.6656, 0.8303, 0.9978], ["Si", 0.5038, 0.001, 0.0001], ["Si", 0.6718, 0.3344, 0.0012], ["Si", 0.8302, 0.6596, 0.9999], ["Si", 0.841, 0.1639, 0.9988], ["C", 0.1661, 0.6693, 0.015], ["C", 0.3345, 0.9985, 0.0135], ["C", 0.172, 0.1646, 0.0138], ["C", 0.3277, 0.4964, 0.0162], ["C", 0.4995, 0.831, 0.0127], ["C", 0.5035, 0.337, 0.0141], ["C", 0.6656, 0.6655, 0.0131], ["C", 0.8349, 0.9948, 0.0127], ["C", 0.672, 0.1657, 0.0139], ["C", 0.8342, 0.4984, 0.0157], ["C", 0.9994, 0.8288, 0.0127], ["C", 0.001, 0.3317, 0.0145], ["Si", 0.1666, 0.6679, 0.0568], ["Si", 0.3327, 0.9992, 0.056], ["Si", 0.1681, 0.1663, 0.0561], ["Si", 0.3316, 0.4988, 0.0574], ["Si", 0.5002, 0.8332, 0.0559], ["Si", 0.5003, 0.3341, 0.0565], ["Si", 0.6668, 0.667, 0.056], ["Si", 0.8334, 0.9986, 0.0556], ["Si", 0.6684, 0.1666, 0.0563], ["Si", 0.8331, 0.4994, 0.0572], ["Si", 0.0001, 0.8327, 0.0558], ["Si", 0.9999, 0.3328, 0.0566], ["C", 0.1667, 0.5, 0.0706], ["C", 0.3333, 0.8333, 0.0706], ["C", 0.1667, 1.0, 0.0706], ["C", 0.3333, 0.3333, 0.0706], ["C", 0.5, 0.6667, 0.0706], ["C", 0.5, 0.1667, 0.0706], ["C", 0.6667, 0.5, 0.0706], ["C", 0.8333, 0.8333, 0.0706], ["C", 0.6667, 1.0, 0.0706], ["C", 0.8333, 0.3333, 0.0706], ["C", 0.0, 0.6667, 0.0706], ["C", 0.0, 0.1667, 0.0706], ["Si", 0.1667, 0.5, 0.1131], ["Si", 0.3333, 0.8333, 0.1131], ["Si", 0.1667, 1.0, 0.1131], ["Si", 0.3333, 0.3333, 0.1131], ["Si", 0.5, 0.6667, 0.1131], ["Si", 0.5, 0.1667, 0.1131], ["Si", 0.6667, 0.5, 0.1131], ["Si", 0.8333, 0.8333, 0.1131], ["Si", 0.6667, 1.0, 0.1131], ["Si", 0.8333, 0.3333, 0.1131], ["Si", 0.0, 0.6667, 0.1131], ["Si", 0.0, 0.1667, 0.1131], ["C", 0.1667, 0.6667, 0.1273], ["C", 0.3333, 0.0, 0.1273], ["C", 0.1667, 0.1667, 0.1273], ["C", 0.3333, 0.5, 0.1273], ["C", 0.5, 0.8333, 0.1273], ["C", 0.5, 0.3333, 0.1273], ["C", 0.6667, 0.6667, 0.1273], ["C", 0.8333, 0.0, 0.1273], ["C", 0.6667, 0.1667, 0.1273], ["C", 0.8333, 0.5, 0.1273], ["C", 0.0, 0.8333, 0.1273], ["C", 0.0, 0.3333, 0.1273], ["Si", 0.1667, 0.6667, 0.1696], ["Si", 0.3333, 0.0, 0.1696], ["Si", 0.1667, 0.1667, 0.1696], ["Si", 0.3333, 0.5, 0.1696], ["Si", 0.5, 0.8333, 0.1696], ["Si", 0.5, 0.3333, 0.1696], ["Si", 0.6667, 0.6667, 0.1696], ["Si", 0.8333, 0.0, 0.1696], ["Si", 0.6667, 0.1667, 0.1696], ["Si", 0.8333, 0.5, 0.1696], ["Si", 0.0, 0.8333, 0.1696], ["Si", 0.0, 0.3333, 0.1696], ["C", 1.0, 0.5, 0.1836], ["C", 0.1667, 0.8333, 0.1836], ["C", 0.0, 0.0, 0.1836], ["C", 0.1667, 0.3333, 0.1836], ["C", 0.3333, 0.6667, 0.1836], ["C", 0.3333, 0.1667, 0.1836], ["C", 0.5, 0.5, 0.1836], ["C", 0.6667, 0.8333, 0.1836], ["C", 0.5, 1.0, 0.1836], ["C", 0.6667, 0.3333, 0.1836], ["C", 0.8333, 0.6667, 0.1836], ["C", 0.8333, 0.1667, 0.1836], ["Si", 1.0, 0.5, 0.2262], ["Si", 0.1667, 0.8333, 0.2262], ["Si", 0.0, 0.0, 0.2262], ["Si", 0.1667, 0.3333, 0.2262], ["Si", 0.3333, 0.6667, 0.2262], ["Si", 0.3333, 0.1667, 0.2262], ["Si", 0.5, 0.5, 0.2262], ["Si", 0.6667, 0.8333, 0.2262], ["Si", 0.5, 1.0, 0.2262], ["Si", 0.6667, 0.3333, 0.2262], ["Si", 0.8333, 0.6667, 0.2262], ["Si", 0.8333, 0.1667, 0.2262], ["C", 0.1667, 0.6667, 0.2403], ["C", 0.3333, 0.0, 0.2403], ["C", 0.1667, 0.1667, 0.2403], ["C", 0.3333, 0.5, 0.2403], ["C", 0.5, 0.8333, 0.2403], ["C", 0.5, 0.3333, 0.2403], ["C", 0.6667, 0.6667, 0.2403], ["C", 0.8333, 0.0, 0.2403], ["C", 0.6667, 0.1667, 0.2403], ["C", 0.8333, 0.5, 0.2403], ["C", 0.0, 0.8333, 0.2403], ["C", 0.0, 0.3333, 0.2403], ["H", 0.1667, 0.6667, 0.2644], ["H", 0.3333, 0.0, 0.2644], ["H", 0.1667, 0.1667, 0.2644], ["H", 0.3333, 0.5, 0.2644], ["H", 0.5, 0.8333, 0.2644], ["H", 0.5, 0.3333, 0.2644], ["H", 0.6667, 0.6667, 0.2644], ["H", 0.8333, 0.0, 0.2644], ["H", 0.6667, 0.1667, 0.2644], ["H", 0.8333, 0.5, 0.2644], ["H", 0.0, 0.8333, 0.2644], ["H", 0.0, 0.3333, 0.2644], ["O", 0.1346, 0.6137, 0.911], ["N", 0.9822, 0.4753, 0.6538], ["Si", 0.5846, 0.458, 0.8188], ["O", 0.9679, 0.0558, 0.8128], ["N", 0.0552, 0.6622, 0.7036], ["Si", 0.534, 0.944, 0.7761], ["Si", 0.5086, 0.204, 0.7757], ["O", 0.5815, 0.8697, 0.9046], ["N", 0.1796, 0.1879, 0.7074], ["O", 0.6558, 0.2798, 0.7538], ["Si", 0.107, 0.9346, 0.9359], ["N", 0.9688, 0.4106, 0.7483], ["O", 0.8471, 0.6667, 0.8676], ["O", 0.7291, 0.4579, 0.8304], ["Si", 0.027, 0.1654, 0.7259], ["Si", 0.5677, 0.0454, 0.8338], ["B", 0.0837, 0.0502, 0.8266], ["Si", 0.6273, 0.3485, 0.6888], ["O", 0.8738, 0.1575, 0.9628], ["O", 0.0324, 0.0287, 0.6542], ["N", 0.346, 0.6917, 0.6533], ["O", 0.4411, 0.621, 0.9241], ["N", 0.9006, 0.8278, 0.7725], ["O", 0.2267, 0.0649, 0.9135], ["O", 0.6609, 0.0274, 0.7008], ["N", 0.1194, 0.1016, 0.857], ["Si", 0.6058, 0.7587, 0.9266], ["N", 0.1187, 0.2627, 0.7568], ["Si", 0.7987, 0.499, 0.8642], ["N", 0.2279, 0.6809, 0.7418], ["O", 0.1234, 0.7462, 0.7913], ["N", 0.6797, 0.6871, 0.7412], ["Si", 0.7786, 0.8683, 0.7528], ["O", 0.8292, 0.5496, 0.7615], ["Si", 0.5115, 0.0305, 0.71], ["O", 0.8638, 0.1976, 0.6515], ["O", 0.8778, 0.512, 0.9141], ["O", 0.4776, 0.983, 0.6498], ["O", 0.6398, 0.8096, 0.6523], ["O", 0.7095, 0.7053, 0.913], ["O", 0.4881, 0.6545, 0.7008], ["Si", 0.3321, 0.8417, 0.664], ["O", 0.1906, 0.4369, 0.8514], ["Si", 0.0207, 0.3805, 0.8477], ["Si", 0.0202, 0.1646, 0.9466], ["Si", 0.0944, 0.5389, 0.7229], ["N", 0.5243, 0.076, 0.7971], ["O", 0.4381, 0.6399, 0.8688], ["N", 0.8358, 0.9187, 0.8732], ["O", 0.3676, 0.1874, 0.7536], ["Si", 0.0003, 0.3364, 0.6711], ["N", 0.9609, 0.3078, 0.8102], ["O", 0.4542, 0.5102, 0.9661], ["Si", 0.8492, 0.7887, 0.8905], ["Si", 0.532, 0.1767, 0.9492], ["O", 0.1205, 0.4445, 0.6974], ["O", 0.1901, 0.5255, 0.7894], ["O", 0.9257, 0.2, 0.8585], ["Si", 0.2557, 0.1666, 0.8836], ["O", 0.9898, 0.8259, 0.9117], ["O", 0.6448, 0.3454, 0.6525], ["O", 0.404, 0.7905, 0.7878], ["O", 0.9254, 0.2065, 0.7013], ["Si", 0.5361, 0.5603, 0.7217], ["Si", 0.4889, 0.6711, 0.6653], ["B", 0.0001, 0.5362, 0.8983], ["Si", 0.2351, 0.6895, 0.7799], ["O", 0.6514, 0.5997, 0.7974], ["N", 0.2935, 0.6295, 0.9636], ["N", 0.684, 0.3349, 0.9616], ["O", 0.6381, 0.1837, 0.8561], ["O", 0.1857, 0.8299, 0.6498], ["N", 0.864, 0.0041, 0.7265], ["Si", 0.4979, 0.8086, 0.8734], ["Si", 0.5529, 0.2252, 0.8809], ["O", 0.5374, 0.1574, 0.9137], ["N", 0.7994, 0.4313, 0.7029], ["N", 0.0325, 0.1774, 0.9102], ["N", 0.3424, 0.897, 0.6992], ["O", 0.8177, 0.6269, 0.9635], ["O", 0.1464, 0.9938, 0.8064], ["Si", 0.7648, 0.6509, 0.7703], ["O", 0.4808, 0.5262, 0.6506], ["O", 0.503, 0.3164, 0.7983], ["O", 0.6519, 0.3984, 0.8838], ["N", 0.9975, 0.5176, 0.9638], ["Si", 0.8787, 0.1319, 0.8236], ["N", 0.9561, 0.4773, 0.8672], ["Si", 0.0569, 0.3718, 0.7776], ["O", 0.5295, 0.1827, 0.6994], ["Si", 0.1735, 0.1701, 0.6693], ["O", 0.1414, 0.3069, 0.6533], ["O", 0.3155, 0.1867, 0.6522], ["O", 0.6524, 0.8219, 0.9607], ["Si", 0.2844, 0.273, 0.7423], ["O", 0.1573, 0.9007, 0.7456], ["Si", 0.3504, 0.4662, 0.8631], ["Si", 0.1962, 0.8036, 0.7231], ["O", 0.1529, 0.3088, 0.964], ["O", 0.3946, 0.1688, 0.8672], ["O", 0.4569, 0.4544, 0.8384], ["Si", 0.8361, 0.493, 0.9499], ["O", 0.5613, 0.4476, 0.7007], ["N", 0.4524, 0.8933, 0.8504], ["O", 0.3888, 0.1781, 0.9633], ["O", 0.8611, 0.647, 0.655], ["B", 0.7964, 0.0652, 0.7082], ["Si", 0.9244, 0.5665, 0.6779], ["Si", 0.9689, 0.0833, 0.8797], ["O", 0.5203, 0.0298, 0.9637], ["B", 0.385, 0.5745, 0.9515], ["O", 0.3201, 0.3446, 0.8882], ["Si", 0.0805, 0.8698, 0.7801], ["Si", 0.8098, 0.4125, 0.7425], ["N", 0.164, 0.8236, 0.9573], ["Si", 0.1556, 0.6544, 0.9477], ["O", 0.6713, 0.9197, 0.7681], ["O", 0.7089, 0.0311, 0.8217], ["O", 0.493, 0.9973, 0.7451], ["O", 0.3971, 0.4457, 0.7415], ["N", 0.0331, 0.0119, 0.96]]}, "definitions": "The barrier for holes is the channel's valence edge less the insulator's, and that for electrons is the insulator's conduction edge less the channel's. By our own rule, the glass's valence edge passes over one filled level for every 20 anions, which in oxides usually puts it 0.2 to 0.7 eV under the highest, and with nitrogen can put it further. Its conduction edge passes over up to as many empty levels that are spread over fewer than ten atoms.", "run_times": ["r²SCAN and HSE06 on the channel's crystal (8 atoms): 8 s on 16 vCPUs (Intel Xeon).", "melt, quench and vibrations of the glass with PET-MAD, 6 runs (121 atoms): 959 to 3,407 s each on 4 vCPUs (AMD EPYC, Intel Xeon).", "r²SCAN relaxation of the glass in the DFT code, 6 runs (121 atoms): 164 to 285 s each on 16 vCPUs (AMD EPYC, Intel Xeon).", "levels of the glass in the DFT code, once with HSE06 and twice with dielectric-dependent PBE0, 6 runs (121 atoms): 162 to 346 s each on 16 vCPUs (AMD EPYC, Intel Xeon).", "melt and quench of the insulator on the channel with PET-MAD, 10 runs (289 atoms): 600 to 1,843 s each on 16 vCPUs (Intel Xeon).", "r²SCAN relaxation of the stack in the DFT code, 10 runs (385 atoms): 162 to 666 s each on 16 vCPUs (AMD EPYC, Intel Xeon)."]}